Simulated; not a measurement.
{"formula": "C8H6N2", "space_group": "P2_12_12_1", "property": "Bader charges", "method": {"name": "r²SCAN+rVV10, with Bader's analysis of the density", "program": "our DFT code", "known_error": "In our tests on over 100 crystals, our DFT code's and VASP's mean charges of an element differed by 0.01 e in the median, and by about 0.3 e at most, in perchlorates, where our DFT code's match a calculation with all the electrons."}, "notes": ["Sites are numbered by element in the order of the structure's list, and are given only where an element's atoms differ by 0.05 e or more.", "A Bader charge is not an oxidation state: in a salt it's usually smaller, and in an alloy it also counts how the atoms share the space.", "Our own script averages the atoms' charges, and gives any maximum of the density on a bond between two like atoms of a non-metal or metalloid to those atoms.", "The remaining notes are on the crystal's structure and ground state.", "In a crystal of molecules, the gap in r²SCAN+rVV10 was typically 35 to 45% narrower than by G₀W₀ in our tests."], "caution": "The crystal's structure or ground state is in some doubt; see the notes after the results.", "values": {"mean_charges_e": {"C": 0.26, "H": 0.08, "N": -1.26}, "charges_of_unlike_sites_e": {"C1": -0.04, "C2": -0.03, "C3": 0.5, "C4": 0.5, "C5": -0.03, "C6": 0.61, "C7": 0.61, "C8": -0.04}, "mean_basin_volumes_Å3": {"C": 10.0, "H": 6.2, "N": 16.7}}, "structure": {"cell": {"a": 3.759, "b": 7.019, "c": 22.793}, "sites": [["C", "4a", -0.0092, 0.1474, 0.3562], ["C", "4a", -0.0936, 0.9088, 0.454], ["C", "4a", 0.196, 0.3419, 0.1018], ["C", "4a", 0.1484, 0.4623, 0.1517], ["C", "4a", 0.0885, 0.2086, 0.4111], ["C", "4a", 0.1254, 0.77, 0.7102], ["C", "4a", 0.0763, 0.8884, 0.6607], ["C", "4a", 0.0501, 0.0872, 0.46], ["H", "4a", 0.0148, 0.2383, 0.3178], ["H", "4a", 0.0462, 0.8229, 0.753], ["H", "4a", -0.1294, 0.8173, 0.4917], ["H", "4a", -0.0369, 1.0296, 0.6666], ["H", "4a", 0.1936, 0.3512, 0.4173], ["H", "4a", 0.3667, 0.8649, 1.0031], ["N", "4a", 0.3369, 0.1642, 0.1073], ["N", "4a", 0.2385, 0.4019, 0.2064]], "relaxed_in": "r²SCAN+rVV10", "starting_structure": "a measured one from the Crystallography Open Database"}, "ground_state": {"method": "r²SCAN+rVV10", "program": "our DFT code", "energy_above_hull_meV_per_atom": 231, "magnetic_order": "none"}, "notes_on_the_results": {"notes": ["The remaining notes are on the crystal's structure and ground state.", "The crystal's relaxation moved far from the starting structure.", "Its volume ends 10% smaller and its cell's a ends 7% shorter than in the measured structure from which it began. The calculation leaves out thermal and zero-point expansion."]}, "run_times": {"this_property": ["Our DFT code, r²SCAN+rVV10 single point with Bader charges (64 atoms, 64 k-points): 52 s on 16 vCPUs (Intel Xeon)."]}}